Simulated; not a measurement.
{"formula": "MgRuPdSn", "space_group": "F-43m", "property": "Bader charges", "method": {"name": "r²SCAN, with Bader's analysis of the density", "program": "our DFT code", "known_error": "In our tests on over 100 crystals, our DFT code's and VASP's mean charges of an element differed by 0.01 e in the median, and by about 0.3 e at most, in perchlorates, where our DFT code's match a calculation with all the electrons."}, "notes": ["A Bader charge is not an oxidation state: in a salt it's usually smaller, and in an alloy it also counts how the atoms share the space.", "Our own script averages the atoms' charges, and gives any maximum of the density on a bond between two like atoms of a non-metal or metalloid to those atoms.", "Electrons between the atoms, as in an electride, count as an atom's unless the density has a maximum there.", "The values leave out spin–orbit coupling."], "values": {"mean_charges_e": {"Mg": 1.61, "Ru": -1.05, "Pd": -0.96, "Sn": 0.41}, "mean_basin_volumes_Å3": {"Mg": 5.2, "Ru": 21.2, "Pd": 19.9, "Sn": 17.4}}, "structure": {"cell": {"a": 6.34}, "sites": [["Mg", "4a", 0, 0, 0], ["Ru", "4c", 0.25, 0.25, 0.25], ["Pd", "4d", 0.75, 0.75, 0.75], ["Sn", "4b", 0.5, 0.5, 0.5]], "relaxed_in": "r²SCAN", "starting_structure": "a calculated one from the Alexandria database"}, "ground_state": {"method": "r²SCAN", "program": "our DFT code", "energy_above_hull_meV_per_atom": 38, "magnetic_order": "none"}, "run_times": {"this_property": ["Our DFT code, r²SCAN single point with Bader charges (4 atoms, 15×15×15 k-mesh): 13 s on 4 vCPUs (AMD EPYC)."]}}